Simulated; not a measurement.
{"formula": "UHO", "space_group": "F-43m", "property": "band gap", "method": {"name": "HSE06, without phonons or spin–orbit coupling", "program": "dft", "known_error": "In our tests HSE06 and r²SCAN disagreed on which magnets are half-metals, as on Co₂MnSi and Co₂FeSi, and we have no test of one spin's gap against measurement."}, "notes": ["HSE06 exaggerates a metal's splitting of the spins, and can make a half-metal of one that really has no such gap, or no moments.", "The calculation keeps the crystal's symmetry, so it could miss a gap that needs orbitals or charges to order, or atoms to pair.", "The remaining notes are on the crystal's structure and ground state.", "A partly filled 5f shell has several states in r²SCAN, and a calculation can end in one that is up to 0.1 eV per atom above the lowest, with another gap and another ranking of the magnetic orders. In our tests, r²SCAN's volumes for metals with moments on uranium ran from 4% too small to 7% too large.", "DFT can miss strong correlation in the 5f bands of uranium, so the real states at the Fermi level may be quite different.", "Without a U, r²SCAN can turn an insulating oxide or halide with moments into a metal.", "r²SCAN can give a metal moments that are too large, or that the real one lacks, and can choose the wrong order."], "caution": "The crystal's structure or ground state is in some doubt; see the notes after the results.", "structure": {"cell": {"a": 5.463}, "sites": [["U", "4a", 0, 0, 0], ["O", "4c", 0.25, 0.25, 0.25], ["H", "4d", 0.75, 0.75, 0.75]], "relaxed_in": "r²SCAN", "starting_structure": "a calculated one from the Alexandria database"}, "values": {"band_gap_eV": 0.0, "gap_of_one_spin_eV": 5.1}, "ground_state": {"method": "r²SCAN", "program": "dft", "energy_above_hull_meV_per_atom": 62, "band_gap_eV": 0.0, "band_gap_with_spin_orbit_eV": 0.0, "magnetic_order": "ferromagnetic", "kind_of_order_is_decided_in_this_method": false}, "notes_on_the_results": {"notes": ["The bands touch, cross or nearly do, so any gap is under 0.05 eV.", "The band edges aren't followed once the gap has closed, so how far the bands overlap or have crossed is unknown.", "It is a half-metal in HSE06: the minority spin has a gap of 5.10 eV, with the Fermi level about 4.5 eV above the gap's lower edge.", "In r²SCAN it is a half-metal too.", "The remaining notes are on the crystal's structure and ground state.", "The ground state's moments on uranium are the spins alone, without the orbital moments that spin–orbit coupling brings. The real moments on uranium, and their order, may be quite different, and in many such metals they vanish.", "A distortion to a lower symmetry strains the crystal by up to 1.3% and shifts atoms by up to 0.02 Å, which is averaged out in the structure that is given.", "Spin–orbit coupling takes the ground state's density of states at the Fermi level from 0.49 to 0.59 per eV per atom."]}, "run_times": {"this_property": ["HSE06 single point with band energies, 2 runs (12 atoms, 147 k-points, bands at 14 k-points, spin-polarised): 13 to 18 min each on 16 vCPUs (AMD EPYC).", "PBEsol+U single point, 4 runs (12 atoms, 16 k-points, spin-polarised): 12 to 30 s each on 4 vCPUs, summing to 73 s.", "PBEsol+U search for the lowest filling of the orbitals (12 atoms, 16 k-points, spin-polarised, light settings): 22 s on 4 vCPUs (Intel Xeon).", "Together these used 8.3 vCPU-hours."]}}